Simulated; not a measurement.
{"material": "amorphous SiO₂/largely crystalline HfO₂ with an oxide layer of 75% Ge and 25% Ce", "family": "dipole layers between amorphous silica and largely crystalline hafnia", "design": {"dopant": "Ge", "codopant": "Ce", "share": 25}, "added_cations_1e14_per_cm2": {"Ce": 1.81, "Ge": 5.44}, "method": "Learned potentials made this structure. NEP89 quenched the two films, and PET-MAD relaxed them, and then, with every mass set to 25 u, melted the middle of the stack at 5000 K, held it at 3200 K for 4.5 ps, cooled it to 1400 K in 9 ps and then to 100 K, and relaxed it. r²SCAN at 500 eV (PAW, Γ point, dipole correction) then relaxed it for up to 12 steps, towards 0.12 eV/Å. Atoms tagged 0 stayed where the potentials put them, and those tagged 2 moved as one body. The undoped stacks' and crystalline oxides' values were calculated beforehand in the DFT code, with the same PAW files. A threshold shift is the vacuum step of a blank, which is the same stack with a layer of HfO₂, less this stack's.", "check_against_measurements": "This method missed its check: for six elements, differences between mean shifts were 0.32 V off, where 0.25 was allowed and predicting no change gives 0.44. That supports a large change's direction, and not its size. The other quantities are unchecked. No measured shift was compared for Ce. No measured shift was compared for Ge.", "limits": "There is no silicon channel, gate metal or fixed charge, and the layer was put at the interface by hand. The potentials have no explicit long-range electrostatics. PET-MAD's energies favour large dipoles more than r²SCAN's do, so it probably exaggerates differences between layers. The slab's free faces can set its gap. The melt's height is fixed by an assumed volume for each oxide, which the added thickness mostly repeats.", "note": "This is one small glass. Its step scatters from glass to glass by 0.6 to 1.2 V, depending on the layer, so only the mean of many is a prediction. A state's shares are as the DFT code divides it among the atoms, and another division would give other shares.", "zero_of_the_shifts": "The blank only adds HfO₂ to HfO₂, which should shift nothing, yet its vacuum step lies 0.26 ± 0.05 V from that of the stack with no layer, for an unknown cause. So the zero of these shifts is unsure by about that much, and those from the blank were mostly more negative than the measured ones.", "threshold_shift_of_all_cells_V": {"mean": -0.281, "standard_error": 0.07, "cells": 121, "mean_from_the_stack_with_no_layer": -0.006}, "r2SCAN": {"vacuum_step_hafnia_less_silica_eV": -2.226, "slab_gap_eV": 1.498, "highest_filled_state_shares": {"O": 0.94, "Si": 0.04, "Hf": 0.0, "Ce": 0.03, "Ge": 0.0}, "lowest_empty_state_shares": {"O": 0.03, "Si": 0.0, "Hf": 0.0, "Ce": 0.97, "Ge": 0.0}, "threshold_shift_V": 0.655, "largest_force_left_eV_per_angstrom": 0.09, "dopants": {"Ce": {"effective_coordination_number": 3.71, "oxygen_bond_angstrom": 2.123, "share_of_its_oxygens_on_Si": 0.33, "share_of_its_oxygens_on_Hf": 0.56}, "Ge": {"effective_coordination_number": 3.94, "oxygen_bond_angstrom": 1.751, "share_of_its_oxygens_on_Si": 0.33, "share_of_its_oxygens_on_Hf": 0.48}}, "Si_O_Si_bridges": 41, "oxygens_on_one_Si": 14, "O_O_bonds": 0}, "structure_from_the_learned_potentials": {"cell_angstrom": [10.5, 10.5, 29.0], "elements": "O Si Si O O Si Si O O Si O O O O O O Si Si O O O O O Si O O O O O Si O O Si Si Si O O O O O Si O Si O O Si O Si O O O O O O Si Si Si O Si O Si O O O O O Si Si Si O O O O O O O Hf O O Hf Hf O Hf O Hf O O Hf O O O Hf O O Hf O Hf O O Hf O O O O Hf O O O Hf Hf O O O Hf O Hf O Hf O O O Hf O Hf O Hf O O O Hf O O Hf O O Hf O Hf O O O Hf O O O O O O O O Ce O Ge O Ge O Ge O O Ce O O O O Ge Ge O Ge", "tags": "011101101001001000001100111100000101100011010011010001100011010011011000122121121211212112122221111211222212211222212111211221121211122122112122111111111111111111111111", "positions_angstrom": [[3.617, 1.126, 7.359], [9.131, 3.23, 13.273], [7.446, 2.23, 11.087], [8.367, 1.193, 10.255], [2.63, 7.328, 5.532], [6.249, 6.086, 11.676], [3.595, 0.192, 10.782], [6.095, 4.151, 5.769], [7.038, 6.262, 13.092], [1.507, 3.139, 6.155], [9.418, 0.23, 5.986], [1.55, 8.371, 9.765], [2.141, 4.634, 5.916], [0.182, 6.115, 5.978], [6.307, 2.867, 10.108], [10.441, 2.784, 5.823], [6.279, 2.517, 5.959], [1.749, 6.162, 6.308], [7.219, 9.412, 6.838], [8.988, 1.961, 7.909], [0.394, 0.55, 9.83], [8.46, 3.312, 11.801], [2.459, 2.173, 5.258], [8.832, 9.543, 6.939], [4.915, 5.142, 11.835], [3.976, 9.302, 9.956], [8.84, 7.679, 10.779], [10.494, 9.245, 11.796], [9.32, 8.074, 6.542], [2.61, 7.685, 8.628], [4.846, 8.746, 6.299], [6.202, 2.205, 7.558], [6.778, 5.261, 6.76], [9.344, 8.213, 12.229], [9.443, 6.507, 6.914], [0.118, 3.99, 13.139], [9.039, 2.12, 16.494], [1.699, 2.822, 7.75], [9.465, 6.393, 8.546], [7.808, 2.2, 5.508], [9.978, 1.391, 15.378], [5.55, 7.524, 11.252], [3.26, 8.761, 6.075], [10.04, 5.295, 10.703], [5.09, 1.649, 5.243], [9.194, 1.832, 6.284], [3.221, 1.465, 9.807], [0.996, 9.694, 10.616], [9.324, 9.931, 8.437], [7.359, 5.689, 10.525], [3.969, 6.852, 8.941], [2.619, 8.9, 7.553], [6.53, 4.688, 8.259], [9.29, 1.739, 13.914], [3.517, 5.268, 12.726], [3.077, 2.262, 8.386], [6.088, 8.315, 7.205], [6.265, 6.781, 6.715], [8.873, 6.237, 10.072], [8.279, 4.081, 14.362], [3.602, 1.123, 5.728], [8.36, 6.388, 15.925], [8.343, 5.433, 6.415], [1.749, 6.509, 7.916], [6.92, 1.47, 12.384], [8.21, 8.883, 13.117], [5.746, 3.326, 8.636], [9.444, 0.876, 9.116], [4.86, 7.963, 9.865], [5.972, 8.356, 8.838], [3.092, 10.142, 5.225], [4.138, 3.494, 8.486], [4.375, 6.175, 19.934], [0.362, 7.983, 21.751], [0.411, 9.734, 23.706], [6.438, 9.712, 20.111], [1.777, 9.732, 22.231], [9.335, 8.217, 17.976], [4.991, 8.925, 14.266], [7.025, 2.726, 22.25], [0.346, 7.861, 19.523], [5.614, 0.98, 21.761], [8.207, 6.159, 18.198], [5.841, 0.937, 15.067], [9.617, 4.476, 23.342], [9.478, 4.581, 17.915], [8.469, 9.73, 23.771], [8.264, 2.803, 18.166], [2.206, 10.305, 11.49], [8.137, 4.475, 21.963], [1.081, 9.696, 19.981], [7.025, 6.226, 22.249], [3.212, 9.73, 23.766], [8.471, 6.23, 23.771], [1.776, 2.731, 22.228], [7.548, 9.652, 16.431], [5.572, 4.468, 19.639], [5.89, 5.208, 15.352], [10.072, 6.844, 13.015], [7.029, 9.728, 22.245], [1.247, 1.391, 17.974], [3.638, 8.322, 18.989], [5.655, 2.726, 23.722], [5.61, 4.475, 21.763], [1.775, 6.232, 22.231], [2.891, 7.983, 21.947], [6.28, 7.063, 17.742], [8.14, 7.978, 21.958], [9.615, 7.978, 23.341], [0.243, 4.48, 19.593], [5.333, 9.814, 17.738], [5.611, 7.971, 21.763], [8.47, 2.725, 23.775], [9.618, 0.979, 23.34], [5.656, 6.224, 23.722], [2.092, 3.522, 15.027], [0.36, 4.481, 21.75], [2.769, 2.607, 18.3], [6.858, 2.689, 20.087], [1.589, 6.292, 20.126], [0.413, 2.732, 23.707], [0.286, 1.074, 19.615], [4.448, 4.839, 17.866], [4.358, 4.48, 23.344], [5.655, 9.728, 23.712], [3.394, 8.072, 14.937], [3.606, 0.666, 18.916], [2.894, 0.98, 21.945], [6.555, 1.556, 17.825], [4.359, 7.979, 23.344], [1.295, 7.342, 17.81], [6.94, 6.309, 20.048], [5.578, 1.07, 19.606], [2.89, 4.484, 21.947], [0.411, 6.23, 23.708], [5.582, 7.88, 19.63], [0.365, 0.986, 21.749], [4.36, 0.978, 23.342], [9.074, 0.427, 18.65], [1.544, 2.744, 20.15], [8.142, 0.978, 21.955], [2.898, 6.24, 18.476], [3.213, 2.731, 23.758], [3.213, 6.233, 23.763], [1.202, 5.246, 15.509], [4.738, 0.339, 11.858], [3.649, 6.496, 13.749], [1.834, 4.492, 18.317], [3.235, 3.865, 13.474], [3.812, 6.885, 16.572], [0.187, 7.015, 15.664], [7.002, 4.467, 18.121], [5.292, 5.931, 16.774], [0.95, 1.964, 15.165], [3.547, 9.72, 17.894], [1.424, 8.127, 14.612], [0.421, 5.467, 12.175], [9.556, 2.785, 19.702], [2.129, 5.58, 11.837], [6.296, 10.172, 13.216], [10.069, 10.304, 15.902], [3.26, 2.893, 16.435], [2.856, 9.53, 16.38], [4.38, 2.851, 19.615], [7.457, 5.568, 14.637], [9.042, 9.85, 17.267], [9.561, 6.279, 19.733], [6.247, 0.308, 16.564]]}, "structure_after_r2SCAN": {"cell_angstrom": [10.5, 10.5, 29.0], "elements": "O Si Si O O Si Si O O Si O O O O O O Si Si O O O O O Si O O O O O Si O O Si Si Si O O O O O Si O Si O O Si O Si O O O O O O Si Si Si O Si O Si O O O O O Si Si Si O O O O O O O Hf O O Hf Hf O Hf O Hf O O Hf O O O Hf O O Hf O Hf O O Hf O O O O Hf O O O Hf Hf O O O Hf O Hf O Hf O O O Hf O Hf O Hf O O O Hf O O Hf O O Hf O Hf O O O Hf O O O O O O O O Ce O Ge O Ge O Ge O O Ce O O O O Ge Ge O Ge", "tags": "011101101001001000001100111100000101100011010011010001100011010011011000122121121211212112122221111211222212211222212111211221121211122122112122111111111111111111111111", "positions_angstrom": [[3.617, 1.126, 7.359], [9.196, 3.316, 13.179], [7.498, 2.289, 11.049], [8.384, 1.179, 10.264], [2.63, 7.328, 5.532], [6.278, 6.133, 11.614], [3.632, 0.196, 10.757], [6.095, 4.151, 5.769], [7.107, 6.354, 12.996], [1.507, 3.139, 6.155], [9.418, 0.23, 5.986], [1.552, 8.383, 9.76], [2.141, 4.634, 5.916], [0.182, 6.115, 5.978], [6.333, 2.889, 10.092], [10.441, 2.784, 5.823], [6.279, 2.517, 5.959], [1.749, 6.162, 6.308], [7.219, 9.412, 6.838], [8.988, 1.961, 7.909], [0.437, 0.592, 9.768], [8.571, 3.363, 11.69], [2.459, 2.173, 5.258], [8.832, 9.543, 6.939], [4.96, 5.175, 11.769], [3.967, 9.309, 9.917], [8.814, 7.718, 10.771], [10.483, 9.336, 11.714], [9.32, 8.074, 6.542], [2.61, 7.685, 8.628], [4.846, 8.746, 6.299], [6.202, 2.205, 7.558], [6.778, 5.261, 6.76], [9.375, 8.284, 12.18], [9.443, 6.507, 6.914], [0.193, 4.092, 13.098], [9.007, 2.224, 16.393], [1.699, 2.822, 7.75], [9.465, 6.393, 8.546], [7.808, 2.2, 5.508], [9.998, 1.534, 15.301], [5.559, 7.563, 11.231], [3.26, 8.761, 6.075], [10.068, 5.362, 10.691], [5.09, 1.649, 5.243], [9.194, 1.832, 6.284], [3.249, 1.477, 9.808], [1.028, 9.741, 10.567], [9.324, 9.931, 8.437], [7.373, 5.714, 10.47], [3.969, 6.852, 8.941], [2.619, 8.9, 7.553], [6.53, 4.688, 8.259], [9.332, 1.822, 13.817], [3.564, 5.401, 12.627], [3.077, 2.262, 8.386], [6.088, 8.315, 7.205], [6.265, 6.781, 6.715], [8.88, 6.274, 10.057], [8.334, 4.183, 14.249], [3.602, 1.123, 5.728], [8.439, 6.541, 15.79], [8.343, 5.433, 6.415], [1.749, 6.509, 7.916], [6.92, 1.648, 12.383], [8.326, 8.935, 13.175], [5.746, 3.326, 8.636], [9.455, 0.882, 9.104], [4.85, 7.974, 9.848], [5.972, 8.356, 8.838], [3.092, 10.142, 5.225], [4.138, 3.494, 8.486], [4.366, 6.399, 19.764], [0.347, 8.206, 21.584], [0.396, 9.957, 23.539], [6.426, 9.928, 19.956], [1.762, 9.955, 22.064], [9.282, 8.426, 17.856], [5.194, 9.015, 14.35], [7.01, 2.948, 22.083], [0.332, 8.078, 19.349], [5.599, 1.203, 21.594], [8.218, 6.342, 18.02], [5.791, 1.131, 14.936], [9.602, 4.699, 23.175], [9.462, 4.732, 17.776], [8.454, 9.953, 23.604], [8.247, 2.987, 18.052], [2.239, 10.322, 11.469], [8.122, 4.698, 21.796], [1.088, 9.908, 19.825], [7.01, 6.449, 22.082], [3.197, 9.953, 23.599], [8.456, 6.452, 23.604], [1.761, 2.954, 22.062], [7.565, 9.894, 16.237], [5.562, 4.689, 19.47], [5.959, 5.327, 15.251], [10.142, 6.94, 12.954], [7.014, 9.95, 22.078], [1.234, 1.611, 17.817], [3.622, 8.526, 18.821], [5.64, 2.948, 23.555], [5.595, 4.698, 21.596], [1.76, 6.455, 22.064], [2.876, 8.206, 21.78], [6.282, 7.246, 17.561], [8.125, 8.2, 21.791], [9.6, 8.201, 23.174], [0.224, 4.687, 19.431], [5.337, 9.963, 17.586], [5.596, 8.194, 21.596], [8.455, 2.948, 23.608], [9.603, 1.202, 23.173], [5.641, 6.447, 23.555], [1.984, 3.808, 14.901], [0.345, 4.704, 21.583], [2.757, 2.835, 18.136], [6.851, 2.894, 19.924], [1.583, 6.526, 19.957], [0.398, 2.954, 23.54], [0.288, 1.283, 19.457], [4.441, 5.054, 17.715], [4.344, 4.702, 23.177], [5.64, 9.951, 23.545], [3.487, 8.265, 14.751], [3.61, 0.881, 18.707], [2.879, 1.203, 21.778], [6.533, 1.739, 17.683], [4.344, 8.202, 23.177], [1.272, 7.582, 17.634], [6.931, 6.528, 19.885], [5.555, 1.283, 19.452], [2.875, 4.707, 21.78], [0.396, 6.452, 23.541], [5.576, 8.095, 19.445], [0.35, 1.208, 21.582], [4.345, 1.201, 23.175], [9.055, 0.61, 18.553], [1.545, 2.96, 19.987], [8.127, 1.201, 21.788], [2.881, 6.458, 18.301], [3.198, 2.954, 23.591], [3.198, 6.456, 23.596], [1.181, 5.61, 15.322], [4.808, 0.283, 11.808], [3.741, 6.677, 13.587], [1.807, 4.718, 18.165], [3.221, 4.044, 13.416], [3.805, 7.066, 16.381], [0.197, 7.427, 15.42], [6.999, 4.66, 17.979], [5.287, 6.118, 16.602], [0.928, 2.196, 15.128], [3.544, 9.914, 17.714], [1.506, 8.388, 14.331], [0.49, 5.568, 12.12], [9.551, 2.977, 19.576], [2.18, 5.725, 11.738], [6.414, 10.3, 13.186], [10.118, 10.442, 15.823], [3.193, 3.213, 16.287], [2.867, 9.706, 16.192], [4.374, 3.065, 19.448], [7.528, 5.677, 14.538], [9.013, 10.058, 17.156], [9.562, 6.477, 19.553], [6.221, 0.496, 16.424]]}, "run_times": ["melt and quench of 2 cells with the learned potential PET-MAD, 64 runs (168 atoms): 2,099 to 6,248 s each on 4 vCPUs (AMD EPYC, Intel Xeon).", "r²SCAN relaxation, 127 runs (168 atoms): 336 to 10,335 s each on 16 vCPUs (AMD EPYC, Intel Xeon).", "HSE06 single point, 4 runs (168 atoms): 605 to 1,280 s each on 16 vCPUs (AMD EPYC, Intel Xeon)."]}